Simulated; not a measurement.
{"formula": "Na2LiNi3O6", "space_group": "P-1", "property": "refractive index and optical absorption", "method": {"name": "r²SCAN+U by independent particles, moved to HSE06's gap, without excitons, local fields, phonons or spin–orbit coupling", "program": "dft", "known_error": "We have no test on magnets, and in our tests on 54 other crystals with direct gaps over 1.2 eV, it missed the refractive index measured below the gap by 3% on average."}, "notes": ["The onsets share the error of HSE06's gap. In our tests on 44 magnetic insulators of 3d metals, HSE06 missed the measured gap, mostly an edge of absorption, by 0.7 eV on average, and was usually too wide.", "The remaining notes are on the crystal's structure and ground state.", "In our tests on oxides, the gap in r²SCAN with a U missed measured ones by 0.5 eV on average, and was about as often too wide as too narrow.", "r²SCAN+U can choose the wrong magnetic order, or give one to a crystal that really has none."], "caution": "Some of these results are doubtful; see the notes after them.", "values": {"refractive_index_at_long_wavelengths": 2.27, "electronic_permittivity": 5.17, "refractive_index_at_589_nm": 2.49, "refractive_index_at_589_nm_by_polarisation": {"at 31° from b": 2.16, "at 44° from a": 2.51, "at 51° from c": 2.76}, "birefringence_at_long_wavelengths": 0.525, "birefringence_at_589_nm": 0.601, "abbe_number": null, "onset_of_direct_absorption_at_1_per_μm_eV": 2.41, "onset_above_band_gap_eV": 0.21, "onset_of_direct_absorption_at_10_per_μm_eV": 2.67, "direct_absorption_at_589_nm_per_μm": 0, "efficiency_of_an_ideal_solar_cell_0.5_μm_thick_by_direct_absorption_percent": 13.3}, "structure": {"cell": {"a": 2.987, "b": 6.116, "c": 6.637, "alpha": 72.23, "beta": 77.99, "gamma": 86.25}, "sites": [["Na", "2i", 0.3336, 0.6688, 0.3314], ["Li", "1a", 0, 0, 0], ["Ni", "1c", 0, 0.5, 0], ["Ni", "2i", 0.3308, 0.1635, 0.3322], ["O", "2i", 0.1266, 0.6068, 0.6965], ["O", "2i", 0.2045, 0.0607, 0.6435], ["O", "2i", 0.4534, 0.2598, 0.0262]], "relaxed_in": "r²SCAN+U (U = 2.4 eV on Ni)", "starting_structure": "a calculated one from the Materials Project"}, "ground_state": {"method": "r²SCAN+U", "program": "dft", "energy_above_hull_meV_per_atom": 20, "magnetic_order": "antiferromagnetic"}, "notes_on_the_results": {"notes": ["Every transition is moved up by 1.50 eV, which makes the least direct gap 2.28 eV, as in HSE06. The band gap in HSE06 is 2.20 eV, and without phonons nothing is absorbed between the two.", "The transition across r²SCAN+U's least direct gap is forbidden or nearly so: its Kane energy 2|p|²/m is under 0.01 eV. No transition at that point up to 3.0 eV higher has a mean Kane energy of 1 eV.", "Some polarisation reaches 1 per μm at 2.38 eV, and at 2.55 eV all of them do, a spread of 0.17 eV. The first polarisation lies at 42° from a and the last at 42° from b, 87° apart.", "Up to 9 eV, the mean ε₂, smoothed by 0.1 eV, has peaks of 2.2 at 2.8 eV, 7.4 at 4.2 eV and 6.4 at 5.5 eV.", "The mean index rises by 0.3133 from 656 to 486 nm, for an Abbe number of 4.8, which doesn't count, since the crystal absorbs at or near those wavelengths.", "Sunlight (AM1.5G) offers 10.7 mA/cm² above the band gap of 2.20 eV, of which a film 500 nm thick on a mirror, with no reflection at its front, absorbs 7.7 by direct transitions. With only the radiative loss of a perfect absorber with that gap, a film's efficiency would be 13.3%. That is as uncertain as the absorption near the edge.", "The shift exceeds the gap that it corrects, so the strength of the absorption near the edge is uncertain. Where that absorption is strong, the index is uncertain too, even at long wavelengths. In a magnet one shift for all transitions is crude, and those within an ion's own shell, which colour many such crystals, are missing."]}, "run_times": {"this_property": ["HSE06 single point with band energies (24 atoms, 36 k-points, bands at 9 k-points, spin-polarised): 81 s on 16 vCPUs (AMD EPYC).", "r²SCAN+U single point with independent-particle optics (24 atoms, 200 k-points, 100-point k-mesh for the optics, 198 bands, k·p interpolation between the k-points, spin-polarised): 3.6 min on 16 vCPUs (Intel Xeon).", "r²SCAN+U single point with independent-particle optics (24 atoms, 200 k-points, 1 k-point for the optics, 59 empty bands, spin-polarised): 3.4 min on 16 vCPUs (Intel Xeon).", "Together these used 2.2 vCPU-hours."]}}